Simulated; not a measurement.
{"material": "amorphous SiO₂/largely crystalline HfO₂ with an oxide layer of 50% Sr and 50% Zr", "family": "dipole layers between amorphous silica and largely crystalline hafnia", "design": {"dopant": "Zr", "codopant": "Sr", "share": 50}, "added_cations_1e14_per_cm2": {"Sr": 3.63, "Zr": 3.63}, "method": "Learned potentials made this structure. NEP89 quenched the two films, and PET-MAD relaxed them, and then, with every mass set to 25 u, melted the middle of the stack at 5000 K, held it at 3200 K for 4.5 ps, cooled it to 1400 K in 9 ps and then to 100 K, and relaxed it. r²SCAN at 500 eV (PAW, Γ point, dipole correction) then relaxed it for up to 12 steps, towards 0.12 eV/Å. Atoms tagged 0 stayed where the potentials put them, and those tagged 2 moved as one body. The undoped stacks' and crystalline oxides' values were calculated beforehand in the DFT code, with the same PAW files. A threshold shift is the vacuum step of a blank, which is the same stack with a layer of HfO₂, less this stack's.", "check_against_measurements": "This method missed its check: for six elements, differences between mean shifts were 0.32 V off, where 0.25 was allowed and predicting no change gives 0.44. That supports a large change's direction, and not its size. The other quantities are unchecked. Measured with Sr alone, in other stacks: the most negative of five caps of unknown dose (Kirsch et al., Applied Physics Letters, 2008), whose shifts were 0.25 to 0.6 V in size (Sivasubramani et al., VLSI Symposium 2007). No measured shift was compared for Zr.", "limits": "There is no silicon channel, gate metal or fixed charge, and the layer was put at the interface by hand. The potentials have no explicit long-range electrostatics. PET-MAD's energies favour large dipoles more than r²SCAN's do, so it probably exaggerates differences between layers. The slab's free faces can set its gap. The melt's height is fixed by an assumed volume for each oxide, which the added thickness mostly repeats.", "note": "This is one small glass. Its step scatters from glass to glass by 0.6 to 1.2 V, depending on the layer, so only the mean of many is a prediction. A state's shares are as the DFT code divides it among the atoms, and another division would give other shares.", "zero_of_the_shifts": "The blank only adds HfO₂ to HfO₂, which should shift nothing, yet its vacuum step lies 0.26 ± 0.05 V from that of the stack with no layer, for an unknown cause. So the zero of these shifts is unsure by about that much, and those from the blank were mostly more negative than the measured ones.", "threshold_shift_of_all_cells_V": {"mean": -0.602, "standard_error": 0.078, "cells": 128, "mean_from_the_stack_with_no_layer": -0.338}, "r2SCAN": {"vacuum_step_hafnia_less_silica_eV": -0.878, "slab_gap_eV": 3.758, "highest_filled_state_shares": {"Si": 0.02, "O": 0.95, "Hf": 0.03, "Sr": 0.0, "Zr": 0.0}, "lowest_empty_state_shares": {"Si": 0.03, "O": 0.36, "Hf": 0.0, "Sr": 0.02, "Zr": 0.59}, "threshold_shift_V": -0.495, "largest_force_left_eV_per_angstrom": 0.118, "dopants": {"Sr": {"effective_coordination_number": 5.27, "oxygen_bond_angstrom": 2.512, "share_of_its_oxygens_on_Si": 0.55, "share_of_its_oxygens_on_Hf": 0.55}, "Zr": {"effective_coordination_number": 5.25, "oxygen_bond_angstrom": 2.069, "share_of_its_oxygens_on_Si": 0.39, "share_of_its_oxygens_on_Hf": 0.7}}, "Si_O_Si_bridges": 41, "oxygens_on_one_Si": 14, "O_O_bonds": 0}, "structure_from_the_learned_potentials": {"cell_angstrom": [10.5, 10.5, 29.0], "elements": "Si Si Si O Si O Si O O O O Si Si Si Si O O Si O Si Si O O Si O Si O O Si O O Si O Si O Si Si O Si Si Si O O O O O O O O Si O O O O Si O O O O O O O O O O O O O O O O O O Hf Hf O O O O O O O O O Hf O O O O O O O O Hf O O O Hf O Hf O O Hf O Hf Hf Hf O O O Hf O O Hf Hf O O Hf O O Hf Hf O O O Hf Hf O O Hf Hf O Hf O O O O Hf Hf O O Hf O O Sr Zr O Sr Zr O Zr O O O Sr O Zr O O O O O O Sr", "tags": "10111100011101110101110110100110100001000111000001010100100100000101011121111211211122212221211122121122112222222211222211212111121121211212122111111111111111111111", "positions_angstrom": [[2.821, 6.866, 11.457], [4.583, 10.281, 6.207], [5.746, 7.417, 11.31], [0.803, 0.129, 11.641], [6.348, 0.46, 15.883], [8.303, 3.917, 10.18], [7.96, 3.932, 8.592], [3.571, 0.845, 5.449], [2.392, 4.998, 7.711], [1.575, 2.971, 12.994], [5.851, 6.91, 9.773], [8.557, 6.631, 12.175], [2.43, 1.911, 5.966], [1.883, 9.815, 12.564], [4.162, 2.425, 10.551], [3.241, 1.078, 10.157], [4.439, 0.126, 7.81], [1.777, 3.987, 11.789], [9.932, 1.533, 7.465], [9.311, 3.736, 11.473], [9.878, 10.206, 10.83], [4.356, 6.873, 12.048], [4.771, 2.489, 8.987], [9.772, 7.34, 14.956], [5.3, 2.032, 11.639], [3.667, 1.329, 8.611], [3.032, 6.626, 9.877], [2.744, 3.464, 5.537], [8.448, 7.494, 6.763], [1.353, 9.994, 14.077], [5.757, 9.02, 11.527], [3.612, 7.319, 6.494], [2.074, 5.588, 12.178], [7.721, 10.218, 6.025], [0.664, 5.128, 5.845], [2.115, 6.365, 8.542], [6.062, 6.389, 8.232], [5.771, 9.479, 16.158], [2.249, 4.91, 6.086], [8.604, 1.15, 8.319], [9.87, 1.815, 5.861], [3.163, 3.62, 10.967], [0.039, 8.994, 9.94], [9.06, 7.005, 10.685], [9.361, 3.34, 5.524], [0.924, 1.578, 5.396], [7.606, 2.42, 8.134], [9.434, 7.773, 8.041], [8.337, 8.736, 5.723], [10.03, 7.547, 9.499], [4.711, 6.505, 7.372], [3.41, 10.421, 12.668], [7.852, 10.403, 7.638], [7.938, 0.861, 16.24], [9.651, 4.77, 6.267], [9.295, 4.494, 7.84], [0.663, 6.421, 9.248], [6.132, 10.405, 5.68], [3.072, 6.178, 5.437], [8.887, 5.053, 12.415], [4.128, 8.732, 5.907], [7.008, 7.414, 7.457], [8.808, 6.131, 5.933], [6.715, 4.896, 8.222], [2.352, 7.602, 7.503], [10.041, 8.808, 15.612], [8.712, 0.802, 5.282], [9.122, 7.442, 13.455], [2.51, 1.845, 7.593], [9.227, 0.815, 9.78], [6.922, 6.698, 12.179], [0.364, 3.917, 10.977], [8.573, 1.672, 23.645], [6.534, 7.08, 19.754], [1.011, 0.052, 19.591], [0.012, 5.131, 20.169], [2.769, 1.096, 16.259], [8.542, 3.423, 21.69], [7.584, 1.351, 19.309], [2.466, 4.937, 19.559], [0.888, 8.658, 23.718], [5.1, 8.607, 20.177], [10.356, 1.686, 20.107], [5.483, 7.075, 18.035], [4.697, 5.16, 22.175], [8.576, 8.664, 23.654], [8.54, 10.411, 21.698], [3.655, 3.348, 17.791], [5.817, 3.414, 21.878], [3.327, 1.665, 23.657], [8.546, 6.922, 21.689], [2.885, 8.59, 16.057], [0.572, 6.916, 21.889], [6.778, 3.144, 19.633], [0.613, 6.439, 14.926], [10.475, 0.146, 17.838], [3.328, 8.655, 23.645], [7.286, 6.913, 23.271], [0.5, 3.326, 17.876], [9.953, 5.168, 22.176], [6.002, 4.131, 17.976], [7.571, 8.824, 19.487], [7.281, 3.418, 23.271], [3.294, 6.894, 21.697], [1.328, 6.701, 19.668], [4.201, 8.63, 17.608], [9.953, 8.663, 22.188], [3.287, 10.417, 21.7], [3.288, 3.404, 21.691], [3.326, 5.151, 23.651], [9.953, 1.666, 22.183], [0.886, 1.666, 23.713], [0.883, 5.166, 23.709], [7.284, 10.415, 23.279], [7.697, 4.911, 17.028], [0.483, 6.474, 17.892], [0.565, 3.416, 21.892], [2.038, 10.412, 23.288], [6.137, 8.661, 23.702], [0.566, 10.413, 21.905], [1.136, 3.403, 19.74], [2.052, 2.467, 14.849], [6.132, 5.164, 23.7], [5.041, 10.333, 18.369], [8.573, 5.172, 23.642], [9.431, 1.984, 17.239], [6.38, 10.361, 19.823], [8.339, 3.441, 18.318], [5.15, 1.828, 19.972], [2.036, 6.908, 23.282], [4.117, 5.385, 18.432], [4.116, 5.518, 16.398], [4.696, 1.665, 22.181], [0.374, 8.612, 19.969], [6.134, 1.671, 23.704], [2.492, 9.965, 18.227], [2.32, 1.681, 19.55], [4.704, 8.659, 22.178], [3.74, 1.374, 18.142], [5.812, 10.415, 21.894], [8.858, 6.451, 16.017], [2.037, 3.412, 23.279], [5.818, 6.91, 21.88], [5.367, 5.242, 20.109], [6.77, 3.576, 13.167], [1.414, 10.035, 16.201], [1.844, 4.228, 15.586], [2.952, 6.562, 14.654], [5.308, 0.171, 12.522], [8.781, 9.836, 11.894], [0.287, 5.024, 16.498], [0.268, 1.519, 15.607], [9.222, 3.798, 16.069], [3.035, 7.21, 18.644], [9.178, 8.24, 17.893], [6.581, 4.402, 15.369], [4.854, 3.635, 16.061], [4.007, 2.98, 14.398], [7.905, 6.163, 18.622], [2.104, 8.219, 12.049], [5.445, 1.657, 16.568], [6.336, 0.66, 14.166], [8.849, 2.526, 12.398], [9.261, 0.473, 13.896]]}, "structure_after_r2SCAN": {"cell_angstrom": [10.5, 10.5, 29.0], "elements": "Si Si Si O Si O Si O O O O Si Si Si Si O O Si O Si Si O O Si O Si O O Si O O Si O Si O Si Si O Si Si Si O O O O O O O O Si O O O O Si O O O O O O O O O O O O O O O O O O Hf Hf O O O O O O O O O Hf O O O O O O O O Hf O O O Hf O Hf O O Hf O Hf Hf Hf O O O Hf O O Hf Hf O O Hf O O Hf Hf O O O Hf Hf O O Hf Hf O Hf O O O O Hf Hf O O Hf O O Sr Zr O Sr Zr O Zr O O O Sr O Zr O O O O O O Sr", "tags": "10111100011101110101110110100110100001000111000001010100100100000101011121111211211122212221211122121122112222222211222211212111121121211212122111111111111111111111", "positions_angstrom": [[2.84, 6.853, 11.426], [4.583, 10.281, 6.207], [5.781, 7.355, 11.312], [0.871, 0.127, 11.553], [6.436, 0.358, 15.776], [8.312, 3.906, 10.174], [7.96, 3.932, 8.592], [3.571, 0.845, 5.449], [2.392, 4.998, 7.711], [1.584, 2.929, 12.894], [5.852, 6.879, 9.77], [8.585, 6.576, 12.12], [2.43, 1.911, 5.966], [1.948, 9.82, 12.482], [4.188, 2.408, 10.546], [3.242, 1.079, 10.153], [4.439, 0.126, 7.81], [1.809, 3.971, 11.723], [9.932, 1.533, 7.465], [9.397, 3.707, 11.408], [9.924, 10.205, 10.8], [4.374, 6.839, 12.027], [4.771, 2.489, 8.987], [9.858, 7.227, 14.834], [5.36, 1.998, 11.58], [3.667, 1.329, 8.611], [3.056, 6.625, 9.85], [2.744, 3.464, 5.537], [8.448, 7.494, 6.763], [1.439, 10.085, 13.987], [5.847, 8.953, 11.518], [3.612, 7.319, 6.494], [2.086, 5.571, 12.122], [7.721, 10.218, 6.025], [0.664, 5.128, 5.845], [2.115, 6.365, 8.542], [6.062, 6.389, 8.232], [5.845, 9.374, 15.976], [2.249, 4.91, 6.086], [8.604, 1.15, 8.319], [9.87, 1.815, 5.861], [3.226, 3.631, 10.948], [0.066, 8.985, 9.91], [9.023, 6.994, 10.624], [9.361, 3.34, 5.524], [0.924, 1.578, 5.396], [7.606, 2.42, 8.134], [9.434, 7.773, 8.041], [8.337, 8.736, 5.723], [10.036, 7.545, 9.49], [4.711, 6.505, 7.372], [3.498, 10.364, 12.556], [7.852, 10.403, 7.638], [8.018, 0.724, 16.16], [9.651, 4.77, 6.267], [9.295, 4.494, 7.84], [0.668, 6.417, 9.247], [6.132, 10.405, 5.68], [3.072, 6.178, 5.437], [8.996, 5.022, 12.357], [4.128, 8.732, 5.907], [7.008, 7.414, 7.457], [8.808, 6.131, 5.933], [6.715, 4.896, 8.222], [2.352, 7.602, 7.503], [10.202, 8.674, 15.496], [8.712, 0.802, 5.282], [9.159, 7.416, 13.368], [2.51, 1.845, 7.593], [9.239, 0.81, 9.766], [6.942, 6.573, 12.152], [0.427, 3.902, 10.856], [8.634, 1.554, 23.452], [6.611, 6.97, 19.577], [1.107, -0.067, 19.454], [0.092, 5.013, 19.988], [2.848, 0.99, 16.146], [8.604, 3.305, 21.497], [7.648, 1.251, 19.048], [2.553, 4.825, 19.401], [0.949, 8.54, 23.525], [5.163, 8.499, 19.981], [10.414, 1.572, 19.906], [5.561, 6.954, 17.861], [4.758, 5.042, 21.982], [8.637, 8.546, 23.461], [8.601, 10.293, 21.505], [3.738, 3.231, 17.648], [5.878, 3.295, 21.685], [3.388, 1.546, 23.464], [8.607, 6.804, 21.496], [2.949, 8.486, 15.917], [0.634, 6.798, 21.696], [6.838, 3.057, 19.456], [0.656, 6.273, 14.753], [10.558, 0.002, 17.724], [3.39, 8.537, 23.452], [7.348, 6.795, 23.078], [0.574, 3.209, 17.742], [10.014, 5.05, 21.983], [6.075, 4.017, 17.796], [7.647, 8.712, 19.328], [7.342, 3.3, 23.078], [3.355, 6.776, 21.504], [1.405, 6.574, 19.489], [4.279, 8.514, 17.468], [10.014, 8.545, 21.994], [3.348, 10.299, 21.507], [3.349, 3.286, 21.498], [3.388, 5.033, 23.458], [10.014, 1.548, 21.99], [0.947, 1.548, 23.52], [0.944, 5.048, 23.516], [7.345, 10.297, 23.086], [7.758, 4.812, 16.87], [0.57, 6.342, 17.712], [0.626, 3.298, 21.699], [2.099, 10.293, 23.095], [6.198, 8.543, 23.509], [0.627, 10.295, 21.712], [1.239, 3.294, 19.588], [2.084, 2.315, 14.716], [6.193, 5.046, 23.507], [5.136, 10.219, 18.196], [8.634, 5.054, 23.448], [9.487, 1.865, 17.22], [6.473, 10.259, 19.642], [8.43, 3.401, 18.234], [5.235, 1.702, 19.812], [2.097, 6.79, 23.088], [4.198, 5.264, 18.26], [4.183, 5.39, 16.236], [4.757, 1.547, 21.987], [0.451, 8.484, 19.796], [6.195, 1.553, 23.511], [2.584, 9.842, 18.102], [2.403, 1.567, 19.406], [4.766, 8.541, 21.985], [3.83, 1.26, 18.002], [5.873, 10.296, 21.701], [8.921, 6.351, 15.875], [2.098, 3.294, 23.086], [5.88, 6.792, 21.687], [5.465, 5.109, 19.93], [6.861, 3.538, 13.014], [1.488, 9.936, 16.117], [1.914, 4.07, 15.466], [3.0, 6.461, 14.561], [5.403, 0.134, 12.466], [8.835, 9.825, 11.863], [0.342, 4.866, 16.35], [0.32, 1.435, 15.567], [9.257, 3.662, 15.96], [3.106, 7.084, 18.463], [9.272, 8.124, 17.754], [6.626, 4.301, 15.212], [4.908, 3.505, 15.896], [4.052, 2.801, 14.258], [7.976, 6.076, 18.451], [2.12, 8.205, 12.008], [5.531, 1.554, 16.45], [6.45, 0.621, 14.076], [8.959, 2.489, 12.326], [9.296, 0.445, 13.866]]}, "run_times": ["melt and quench of 2 cells with the learned potential PET-MAD, 64 runs (164 atoms): 3,184 to 4,962 s each on 4 vCPUs (AMD EPYC, Intel Xeon).", "r²SCAN relaxation, 128 runs (164 atoms): 120 to 1,260 s each on 16 vCPUs (AMD EPYC, Intel Xeon).", "HSE06 single point, 4 runs (164 atoms): 461 to 1,024 s each on 16 vCPUs (AMD EPYC, Intel Xeon)."]}